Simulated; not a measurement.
{"formula": "SrY2Se3", "space_group": "P-3m1", "property": "plasma frequency and Fermi velocity", "method": {"name": "r²SCAN+rVV10", "program": "The DFT code and BoltzTraP2 26.3.1", "known_error": "In our tests on 28 metals, its plasma frequencies missed the measured ones by 13% in the median and were mostly too high, most of all in the magnets Fe and FeSn, at 1.7 and 2.6 times the measured."}, "notes": ["BoltzTraP2 interpolated the bands from 8394 irreducible k-points. The sums over the Fermi surface are at 300 K, without spin–orbit coupling. The plasma frequency is Drude's, unscreened. All electrons are taken to have one mean free path λ, which isn't calculated. Correlations that make electrons heavier are left out."], "structure": {"cell": {"a": 4.157, "c": 10.225}, "sites": [["Sr", "1a", 0, 0, 0], ["Y", "2d", "1/3", "2/3", 0.3497], ["Se", "1b", 0, 0, 0.5], ["Se", "2d", "1/3", "2/3", 0.8159]], "relaxed_in": "r²SCAN+rVV10", "starting_structure": "a calculated one from the Open Quantum Materials Database"}, "values": {"plasma_frequency_eV": 3.24, "rms_fermi_velocity_1e5_m_per_s": 5.36, "resistivity_times_mean_free_path_1e-16_ohm_m2": 28.1, "lowest_plasma_frequency_eV": 1.86, "highest_plasma_frequency_eV": 3.74, "resistivity_times_mean_free_path_along_best_axis_1e-16_ohm_m2": 21.4, "resistivity_times_mean_free_path_along_worst_axis_1e-16_ohm_m2": 74.7}, "ground_state": {"method": "r²SCAN+rVV10", "program": "dft", "energy_above_hull_meV_per_atom": 8, "magnetic_order": "none"}, "notes_on_the_results": {"notes": ["The plasma frequency is 3.74 eV in the ab plane and 1.86 along c, with a root mean square of 3.24. On their own k-mesh, these sums have 0.36 states per eV and atom at the Fermi level.", "The resistivity times λ is 21.4 × 10⁻¹⁶ Ω m² in the ab plane and 74.7 along c, with a harmonic mean of 28.1."]}, "run_times": {"this_property": ["r²SCAN+rVV10 single point with band energies (6 atoms, 400 k-points, bands at 68 k-points): 12 s on 4 vCPUs (AMD EPYC).", "r²SCAN+rVV10 single point with band energies, 12 runs (6 atoms, 400 k-points): from 7 s (bands at 168 k-points) to 29 s (bands at 2,798 k-points) on 16 vCPUs, summing to 3.0 min.", "BoltzTraP2, band interpolation and Boltzmann transport, 5 runs (6 atoms, 3 bands): from 5 s (68 irreducible k-points) to 44 s (2,719 irreducible k-points) on 4 vCPUs (Intel Xeon), summing to 69 s.", "BoltzTraP2, band interpolation and Boltzmann transport (6 atoms, 3 bands, 8,394 irreducible k-points): 8.6 min on 32 vCPUs (AMD EPYC).", "Together these used 5.5 vCPU-hours."]}}